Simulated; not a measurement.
{"defect": "a vacancy of As", "place": "5.0 Å into the GaAs from interface 1, the upper (110) face of GaAs under HfO₂", "stack": "HfO₂ on GaAs(110)", "series": ["the As vacancy in a stack of HfO₂ on GaAs(110), by its depth at interface 1, the upper (110) face of GaAs under HfO₂"], "model": "The clean cell has 217 atoms and is 11.3 × 12.0 Å in the plane. It repeats 16 Å of GaAs and 11 Å of amorphous HfO₂, with no vacuum. The cell is a periodic stack of 16 Å of GaAs(110), at its own r²SCAN lattice in the plane, and 11 Å of amorphous HfO₂, of about 9.7 g/cm³. The channel's two faces have 10 As–Hf, 10 Ga–O, 2 Ga–H and 2 As–H bonds. The film has just enough oxygen to close every shell. The learned potentials NEP89 and PET-MAD melted the film and cooled it over about 160 ps, with restraints that kept the faces' chosen bonds, the layers and a small dipole, and kept it from crystallising. It was chosen from several such quenches for a clean gap and a weak field in the channel, in r²SCAN. r²SCAN made and undid 12 defects in it, to let it settle, and relaxed its atoms and its period. A real interface has many local structures, and this is only one model. Its faces' As was allowed to bond to the film's metal but not to O, which sets a large dipole. One As atom there is threefold. In HSE06 the film's bands, and probably its defects' levels with them, lie 1.1 eV lower against the channel than on a cation-terminated (001) face, and the barrier for electrons is 1.0 eV in place of 2.1.", "method": "Plane-wave PAW DFT in our DFT code, with waves that fade out about a cutoff of 510 eV and end at 561, the one k-point (¼, ¼, ¼) and 0.01 eV of Gaussian smearing. The meta-GGA r²SCAN and the screened hybrid HSE06 each relaxed all the atoms, at a fixed lattice. The learned potential PET-MAD, which knows no charge, relaxed 72 starts near this site and proposed 32 forms. Rough neutral single points, and then the relaxed states' orbitals, suggested which charges could be stable with the Fermi level between about -0.3 and 1.5 eV on HSE06's scale below. No charge past ±4 was tried, nor past ±2 in a cell that differs from the clean one only by an O atom or an added H. r²SCAN relaxed the likeliest forms, and some that were built by rule, with the charge +3, +2, +1, 0, −1, −2, −3 or −4. In each charge that it held, it also relaxed any new form among the lowest two that another learned potential found from those forms and 32 or more distortions. That search had two rounds, whose starts and forms are counted together, repeats included. The second had more and other distortions, and handed up to twice as many forms to r²SCAN. HSE06 relaxed the lowest of them and further starts, with the charge +3, +2, +1, 0, −1, −2 or −3. Each charge's lowest state was then solved again, in every functional, with a free spin and a search for lower electronic states. A charge counts only if it stays at the defect. Its periodic images are removed by this study's own solution of Komsa and Pasquarello's model, with a Gaussian charge and a fitted dipole between layers of calculated permittivity, lined up at the far atoms. As a check, HSE06 relaxed each state again in a cell of twice the area, without that search. A layer's band edges are calculated apart, in the same functional on a k-mesh, and lined up by the potential at its inner atoms. They are the bulk material's, and lack a thin layer's confinement, though a monolayer's are those of the lone sheet. A crystal's have r²SCAN's shift from spin–orbit coupling, which nothing else has, and a glass's lie in the tails of its bands. No energy has vibrations or temperature.", "known_errors": "Against 10 measured levels of dangling bonds at Si and SiC under SiO₂, HSE06 was 0.58 eV off on average (28% of the gap). That failed our check, as it did no better between like cases than predicting no change. On Si its +1/0 levels were on average 0.31 eV too low (28%), and its 0/−1 levels 0.13 eV too high (12%). On SiC those of a C adatom over a second-layer C, which may not be the measured centre, were 2.01 eV too high (62%). Against 46 measured levels of main-group defects in bulk crystals, placed in the middle of such stacks' channels, HSE06 gave a value for 43, and was 0.13 eV off on average (7% of the gap). That missed our marks, but beat predicting no change between like cases. Against 24 measured levels of transition metals placed likewise, HSE06 was 0.18 eV off on average (13% of the gap). That passed our check. Against 9 measured levels in insulators, which are less surely assigned, HSE06 gave a value for 7, and was 0.54 eV off on average (8% of the insulator's calculated gap), mostly too low. That missed our marks, but beat predicting no change between like cases. Against 36 measured valence offsets at insulators, HSE06 was 0.73 eV off on average (36% of their size), mostly too low. That missed our marks, but beat predicting no change between like cases. HSE06's isotropic hyperfine couplings were a median of 22% from 9 measured ones. That missed our marks, but beat predicting no change between like cases. This stack's HSE06 barrier for holes from GaAs into amorphous HfO₂, as a mean over its interfaces, is 0.92 eV (38%) over the median of 3 laboratories' measurements, which span 0.8 eV. This stack's HSE06 barrier for electrons from the valence edge of GaAs into amorphous HfO₂, as a mean over its interfaces, is 1.04 eV (32%) under one laboratory's measurement. A 4×4 k-mesh moved r²SCAN's formation energies of seven defects by up to 0.03 eV (about 1%) in a stack on Si that is 12 Å wide, and a Si vacancy's by 0.18 eV (about 5%) in one of 11 Å. The search for forms had one round unless the method says two, and it can miss a lower one, above all in a glass. After one round, a harder search put some charge over 0.1 eV lower in r²SCAN in 18 of 70 random defects, by 0.55 eV on average (19% of those formation energies) and up to 1.3. After two, a third round did so in 8 of 50 others, by 0.47 eV on average (23% of those formation energies) and up to 1.0. A state with fewer than two unpaired electrons had our DFT code's light search for lower electronic states, and its standard one lowered none of 180 such states. In 139 defects, VASP's r²SCAN levels on the same structures differed by 0.02 eV on average (0.8% of the first layer's HSE06 gap).", "notes": ["In HSE06's charge −2 and −3 a neighbouring Ga has moved into the vacant site and left its own, which makes another defect. So a level between such a charge and another joins two different defects.", "At a level outside the gap of GaAs, one of the two charges would in time give its carrier to those bands. It stays at the defect here, since this thin cell's gap is wider or its own atoms hold it."], "conventions": "Edges, levels and orbitals count from each functional's own valence edge of GaAs, where that layer comes nearest to the defect. A formation energy has the Fermi level there, and exchanges atoms with grey As. A solid element has its r²SCAN structure, with rVV10 for As, a dense k-mesh, and no spin unless it's Cr, Mn, Fe, Co or Ni. Atoms keep their numbers in the clean stack. The near atoms' places count from the defect's centre, with z across the layers. Each is at its periodic image nearest that, so a bond may cross the cell's edge. An IAO charge is an atom's charge in our DFT code's intrinsic atomic orbitals. A distortion includes any shift of whole layers against each other, which so small a cell can exaggerate.", "the_site_in_the_clean_stack_in_HSE06": {"atoms": [{"atom": "As62", "bonds_angstrom": ["Ga 2.449", "Ga 2.455", "Ga 2.456", "Ga 2.486"], "bond_angles_degrees": [106.8, 107.8, 109.0, 109.6, 110.8, 112.9], "iao_charge": -0.09}], "distances_between_its_neighbours_angstrom": [3.94, 3.96, 4.01, 4.02, 4.07, 4.11]}, "band_edges_eV": {"HSE06": {"GaAs": {"valence": 0.0, "conduction": 1.25}, "amorphous HfO₂": {"valence": -3.43, "conduction": 2.13}}, "HISS": {"GaAs": {"valence": 0.0, "conduction": 1.62}, "amorphous HfO₂": {"valence": -3.88, "conduction": 2.48}}, "TASK": {"GaAs": {"valence": 0.0, "conduction": 1.56}, "amorphous HfO₂": {"valence": -3.07, "conduction": 2.25}}, "r²SCAN": {"GaAs": {"valence": 0.0, "conduction": 0.85}, "amorphous HfO₂": {"valence": -2.88, "conduction": 1.56}}, "G₀W₀ from HSE06, in the bulk crystal, on HSE06's scale, with no like correction to the defect's levels": {"known_error": "G₀W₀'s edges aren't shown to be better than the hybrids'. It has no vertex terms or vibrations, its gap of Si is 1.41 eV, or 26% over the 1.12 measured at room temperature, and a start from r²SCAN made seven crystals' gaps 6 to 15% narrower.", "GaAs": {"valence": -0.58, "conduction": 0.91}}}, "lowest held charges as the Fermi level rises through the gap of GaAs": {"HSE06": ["+1", "−1", "−3"], "HISS": ["+3", "+1", "0", "−3"], "TASK": ["+1", "−1", "−3"], "r²SCAN": ["+1", "−1", "−3"]}, "charge_transition_levels": [{"charges": "+3/+2", "eV": {"HSE06": 0.11, "HISS": 0.28, "TASK": -0.12, "r²SCAN": -0.14}, "against GaAs": {"in the gap": ["HSE06", "HISS"], "under the valence edge": ["TASK", "r²SCAN"]}, "in_HSE06": {"both_charges_can_be_the_lowest": false, "mass_weighted_distortion_angstrom_root_u": 5.8, "from the edges of GaAs, eV": {"over_valence": 0.11, "under_conduction": 1.14}, "from the edges of amorphous HfO₂, eV": {"over_valence": 3.54, "under_conduction": 2.02}, "at the fixed atoms of charge +3": {"vertical_level_eV": 0.55, "relaxation_energy_eV": 0.44}, "at the fixed atoms of charge +2": {"vertical_level_eV": -0.48, "relaxation_energy_eV": 0.59}, "eV in a cell of twice the area": 0.22}}, {"charges": "+3/+1", "eV": {"HSE06": -0.1, "HISS": 0.13, "TASK": -0.33, "r²SCAN": -0.31}, "against GaAs": {"under the valence edge": ["HSE06", "TASK", "r²SCAN"], "in the gap": ["HISS"]}, "in_HSE06": {"both_charges_can_be_the_lowest": true, "mass_weighted_distortion_angstrom_root_u": 14.3, "from the edges of GaAs, eV": {"over_valence": -0.1, "under_conduction": 1.35}, "from the edges of amorphous HfO₂, eV": {"over_valence": 3.33, "under_conduction": 2.23}, "eV in a cell of twice the area": -0.03}}, {"charges": "+2/+1", "eV": {"HSE06": -0.31, "HISS": -0.01, "TASK": -0.54, "r²SCAN": -0.48}, "against GaAs": {"under the valence edge": ["HSE06", "HISS", "TASK", "r²SCAN"]}, "in_HSE06": {"both_charges_can_be_the_lowest": false, "mass_weighted_distortion_angstrom_root_u": 13.1, "from the edges of GaAs, eV": {"over_valence": -0.31, "under_conduction": 1.56}, "from the edges of amorphous HfO₂, eV": {"over_valence": 3.12, "under_conduction": 2.44}, "at the fixed atoms of charge +2": {"vertical_level_eV": 0.5, "relaxation_energy_eV": 0.81}, "eV in a cell of twice the area": -0.29}}, {"charges": "+1/0", "eV": {"HSE06": 0.79, "HISS": 1.04, "TASK": 0.66, "r²SCAN": 0.53}, "against GaAs": {"in the gap": ["HSE06", "HISS", "TASK", "r²SCAN"]}, "in_HSE06": {"both_charges_can_be_the_lowest": false, "mass_weighted_distortion_angstrom_root_u": 6.0, "note": "The two charges differ in their bonds, so the distortion and any relaxation energy include that rebonding, which may have a barrier.", "from the edges of GaAs, eV": {"over_valence": 0.79, "under_conduction": 0.46}, "from the edges of amorphous HfO₂, eV": {"over_valence": 4.22, "under_conduction": 1.34}, "at the fixed atoms of charge +1": {"vertical_level_eV": 1.24, "relaxation_energy_eV": 0.45}, "at the fixed atoms of charge 0": {"vertical_level_eV": 0.36, "relaxation_energy_eV": 0.43}, "eV in a cell of twice the area": 0.78}}, {"charges": "+1/−1", "eV": {"HSE06": 0.75, "HISS": 1.05, "TASK": 0.66, "r²SCAN": 0.53}, "against GaAs": {"in the gap": ["HSE06", "HISS", "TASK", "r²SCAN"]}, "in_HSE06": {"both_charges_can_be_the_lowest": true, "mass_weighted_distortion_angstrom_root_u": 15.3, "note": "The two charges differ in their bonds, so the distortion and any relaxation energy include that rebonding, which may have a barrier.", "from the edges of GaAs, eV": {"over_valence": 0.75, "under_conduction": 0.5}, "from the edges of amorphous HfO₂, eV": {"over_valence": 4.18, "under_conduction": 1.38}, "eV in a cell of twice the area": 0.74}}, {"charges": "0/−1", "eV": {"HSE06": 0.71, "HISS": 1.07, "TASK": 0.66, "r²SCAN": 0.53}, "against GaAs": {"in the gap": ["HSE06", "HISS", "TASK", "r²SCAN"]}, "in_HSE06": {"both_charges_can_be_the_lowest": false, "mass_weighted_distortion_angstrom_root_u": 12.8, "note": "The two charges differ in their bonds, so the distortion and any relaxation energy include that rebonding, which may have a barrier.", "from the edges of GaAs, eV": {"over_valence": 0.71, "under_conduction": 0.54}, "from the edges of amorphous HfO₂, eV": {"over_valence": 4.14, "under_conduction": 1.42}, "at the fixed atoms of charge 0": {"vertical_level_eV": 1.24, "relaxation_energy_eV": 0.53}, "at the fixed atoms of charge −1": {"vertical_level_eV": -0.01, "relaxation_energy_eV": 0.72}, "eV in a cell of twice the area": 0.71}}, {"charges": "−1/−2", "eV": {"HSE06": 1.27, "HISS": 1.33, "TASK": 0.99, "r²SCAN": 0.82}, "against GaAs": {"over the conduction edge": ["HSE06"], "in the gap": ["HISS", "TASK", "r²SCAN"]}, "in_HSE06": {"both_charges_can_be_the_lowest": false, "mass_weighted_distortion_angstrom_root_u": 20.5, "note": "The two charges differ in their bonds, so the distortion and any relaxation energy include that rebonding, which may have a barrier.", "from the edges of GaAs, eV": {"over_valence": 1.27, "under_conduction": -0.02}, "from the edges of amorphous HfO₂, eV": {"over_valence": 4.7, "under_conduction": 0.86}, "at the fixed atoms of charge −1": {"vertical_level_eV": 1.61, "relaxation_energy_eV": 0.35}, "at the fixed atoms of charge −2": {"vertical_level_eV": 0.33, "relaxation_energy_eV": 0.94}, "eV in a cell of twice the area": 1.29}}, {"charges": "−1/−3", "eV": {"HSE06": 0.98, "HISS": 1.06, "TASK": 0.78, "r²SCAN": 0.65}, "against GaAs": {"in the gap": ["HSE06", "HISS", "TASK", "r²SCAN"]}, "in_HSE06": {"both_charges_can_be_the_lowest": true, "mass_weighted_distortion_angstrom_root_u": 22.4, "note": "The two charges differ in their bonds, so the distortion and any relaxation energy include that rebonding, which may have a barrier.", "from the edges of GaAs, eV": {"over_valence": 0.98, "under_conduction": 0.27}, "from the edges of amorphous HfO₂, eV": {"over_valence": 4.41, "under_conduction": 1.15}, "eV in a cell of twice the area": 0.98}}, {"charges": "−2/−3", "eV": {"HSE06": 0.69, "HISS": 0.8, "TASK": 0.57, "r²SCAN": 0.48}, "against GaAs": {"in the gap": ["HSE06", "HISS", "TASK", "r²SCAN"]}, "in_HSE06": {"both_charges_can_be_the_lowest": false, "mass_weighted_distortion_angstrom_root_u": 3.1, "from the edges of GaAs, eV": {"over_valence": 0.69, "under_conduction": 0.56}, "from the edges of amorphous HfO₂, eV": {"over_valence": 4.12, "under_conduction": 1.44}, "at the fixed atoms of charge −2": {"vertical_level_eV": 0.96, "relaxation_energy_eV": 0.27}, "at the fixed atoms of charge −3": {"vertical_level_eV": 0.53, "relaxation_energy_eV": 0.16}, "eV in a cell of twice the area": 0.67}}], "U = E(q+1) + E(q−1) − 2E(q), in eV, by q": {"+2": {"HSE06": -0.42, "HISS": -0.29, "TASK": -0.42, "r²SCAN": -0.34}, "+1": {"HSE06": 1.1, "HISS": 1.05, "TASK": 1.21, "r²SCAN": 1.01}, "0": {"HSE06": -0.08, "HISS": 0.03, "TASK": 0.0, "r²SCAN": -0.01}, "−1": {"HSE06": 0.56, "HISS": 0.27, "TASK": 0.33, "r²SCAN": 0.3}, "−2": {"HSE06": -0.58, "HISS": -0.54, "TASK": -0.42, "r²SCAN": -0.34}}, "charge_states": [{"charge": "+3", "formation_energy_eV": {"HSE06": 2.98, "HISS": 2.8, "r²SCAN": 3.66}, "in_HSE06": {"net_spin_moment_mu_B": 0, "atoms": [{"atom": "Ga50", "bonds_angstrom": {"As39": 2.381, "As51": 2.393, "As49": 2.393}, "bond_angles_degrees": [116.7, 118.4, 119.9], "iao_charge": 0.24, "iao_charge_in_the_clean_stack": 0.08}, {"atom": "Ga72", "bonds_angstrom": {"As83": 2.374, "As65": 2.39, "As55": 2.401}, "bond_angles_degrees": [115.6, 118.5, 121.8], "iao_charge": 0.25, "iao_charge_in_the_clean_stack": 0.08}, {"atom": "Ga67", "bonds_angstrom": {"As57": 2.38, "As79": 2.389, "As64": 2.402}, "bond_angles_degrees": [113.1, 119.6, 123.0], "iao_charge": 0.26, "iao_charge_in_the_clean_stack": 0.08}, {"atom": "Ga76", "bonds_angstrom": {"As87": 2.346, "As73": 2.416, "As77": 2.423}, "bond_angles_degrees": [114.7, 118.8, 124.6], "iao_charge": 0.22, "iao_charge_in_the_clean_stack": 0.1}], "distances_across_the_defect_angstrom": {"Ga50–Ga67": 4.81, "Ga50–Ga72": 4.84, "Ga72–Ga67": 4.93, "Ga72–Ga76": 4.96, "Ga67–Ga76": 5.01, "Ga50–Ga76": 5.05}, "largest_move_of_a_host_atom_angstrom": {"within 5 Å": 0.6, "beyond": 0.14}, "localised_orbitals": [{"eV": 0.53, "spin": "both", "filling": 0.0, "share_on_the_near_atoms": 0.7, "largest_shares": {"Ga67": 0.16, "Ga72": 0.15, "Ga50": 0.14, "Ga76": 0.07}}, {"eV": 1.2, "spin": "both", "filling": 0.0, "share_on_the_near_atoms": 0.51, "largest_shares": {"Ga67": 0.18, "Ga72": 0.07, "Ga50": 0.06, "Ga84": 0.04}}, {"eV": 1.36, "spin": "both", "filling": 0.0, "share_on_the_near_atoms": 0.42, "largest_shares": {"Ga50": 0.13, "Ga72": 0.07, "Ga67": 0.04, "Ga78": 0.04}}], "included_correction_for_periodic_images_eV": 0.61, "near_atoms_angstrom": {"Ga50": [-1.66, 0.02, -2.47], "Ga67": [1.78, -2.42, -0.16], "Ga72": [1.73, 2.51, -0.07], "Ga76": [-1.63, 0.01, 2.58], "As77": [-2.68, 2.05, 1.83], "As64": [-0.08, -3.94, -0.01], "As83": [2.81, 2.02, 1.99], "As51": [-2.83, -2.01, -1.98], "As87": [0.2, -0.09, 4.05], "As39": [0.1, 0.02, -4.07], "As49": [-2.79, 2.1, -2.11], "As79": [3.11, -1.99, 1.78], "As65": [-0.02, 4.13, 0.03], "As55": [2.91, 2.04, -2.11], "As57": [2.93, -1.98, -2.19], "As73": [-2.94, -1.99, 2.22], "Ga94": [1.44, -2.17, 3.46]}}, "change of HSE06's formation energy in a cell of twice the area, eV": -0.11}, {"charge": "+2", "formation_energy_eV": {"HSE06": 3.09, "HISS": 3.08, "r²SCAN": 3.52}, "in_HSE06": {"net_spin_moment_mu_B": 1, "atoms": [{"atom": "Ga50", "bonds_angstrom": {"As39": 2.393, "As51": 2.402, "As49": 2.414}, "bond_angles_degrees": [114.3, 115.6, 118.7], "iao_charge": 0.19, "iao_charge_in_the_clean_stack": 0.08}, {"atom": "Ga72", "bonds_angstrom": {"As83": 2.386, "As65": 2.402, "As55": 2.41}, "bond_angles_degrees": [113.8, 116.9, 119.9], "iao_charge": 0.2, "iao_charge_in_the_clean_stack": 0.08}, {"atom": "Ga67", "bonds_angstrom": {"As57": 2.438, "As79": 2.456, "As64": 2.464}, "bond_angles_degrees": [103.1, 109.3, 113.8], "iao_charge": 0.03, "iao_charge_in_the_clean_stack": 0.08}, {"atom": "Ga76", "bonds_angstrom": {"As87": 2.354, "As73": 2.417, "As77": 2.428}, "bond_angles_degrees": [114.1, 118.6, 123.8], "iao_charge": 0.2, "iao_charge_in_the_clean_stack": 0.1}], "distances_across_the_defect_angstrom": {"Ga50–Ga67": 4.16, "Ga72–Ga67": 4.33, "Ga67–Ga76": 4.5, "Ga50–Ga72": 4.58, "Ga72–Ga76": 4.79, "Ga50–Ga76": 4.85}, "largest_move_of_a_host_atom_angstrom": {"within 5 Å": 0.5, "beyond": 0.11}, "hirshfeld_spins": {"Ga67": 0.36, "Ga50": 0.09, "Ga72": 0.09}, "hyperfine_couplings_MHz": [{"atom": "Ga67", "isotope": "Ga-69", "isotropic": 896.3, "principal_values": [825.0, 827.3, 1036.7]}, {"atom": "As64", "isotope": "As-75", "isotropic": 63.2, "principal_values": [46.6, 51.3, 91.7]}, {"atom": "Ga72", "isotope": "Ga-69", "isotropic": 48.9, "principal_values": [34.9, 35.1, 76.7]}, {"atom": "As57", "isotope": "As-75", "isotropic": 28.5, "principal_values": [11.0, 14.3, 60.1]}], "localised_orbitals": [{"eV": -0.4, "spin": "up", "filling": 1.0, "share_on_the_near_atoms": 0.71, "largest_shares": {"Ga67": 0.29, "Ga50": 0.07, "Ga72": 0.07, "As57": 0.05}}, {"eV": 0.47, "spin": "down", "filling": 0.0, "share_on_the_near_atoms": 0.74, "largest_shares": {"Ga67": 0.22, "Ga50": 0.12, "Ga72": 0.12, "Ga76": 0.05}}, {"eV": 1.07, "spin": "up", "filling": 0.0, "share_on_the_near_atoms": 0.65, "largest_shares": {"Ga50": 0.17, "Ga72": 0.12, "Ga67": 0.11, "As49": 0.03}}, {"eV": 1.34, "spin": "down", "filling": 0.0, "share_on_the_near_atoms": 0.57, "largest_shares": {"Ga50": 0.13, "Ga67": 0.12, "Ga72": 0.09, "As64": 0.03}}], "included_correction_for_periodic_images_eV": 0.26, "near_atoms_angstrom": {"Ga67": [1.44, -1.96, -0.18], "Ga50": [-1.54, -0.01, -2.33], "Ga72": [1.65, 2.37, -0.07], "Ga76": [-1.6, -0.01, 2.52], "As77": [-2.69, 2.04, 1.83], "As64": [-0.05, -3.91, -0.01], "As83": [2.81, 2.02, 1.98], "As51": [-2.82, -2.01, -1.97], "As79": [3.03, -1.98, 1.69], "As49": [-2.76, 2.06, -2.09], "As39": [0.11, 0.01, -4.06], "As87": [0.19, -0.09, 4.06], "As57": [2.89, -1.98, -2.14], "As65": [-0.01, 4.11, 0.03], "As55": [2.9, 2.03, -2.1], "As73": [-2.94, -2.0, 2.21], "Ga94": [1.45, -2.15, 3.44]}}, "change of HSE06's formation energy in a cell of twice the area, eV": 0.0}, {"charge": "+1", "formation_energy_eV": {"HSE06": 2.78, "HISS": 3.07, "r²SCAN": 3.04}, "in_HSE06": {"net_spin_moment_mu_B": 0, "atoms": [{"atom": "Ga50", "bonds_angstrom": {"As39": 2.486, "As49": 2.498, "As51": 2.62}, "bond_angles_degrees": [96.6, 97.9, 103.6], "iao_charge": 0.0, "iao_charge_in_the_clean_stack": 0.08}, {"atom": "Ga72", "bonds_angstrom": {"As65": 2.511, "As55": 2.514, "As83": 2.596}, "bond_angles_degrees": [94.5, 96.9, 106.0], "iao_charge": 0.01, "iao_charge_in_the_clean_stack": 0.08}, {"atom": "Ga67", "bonds_angstrom": {"As57": 2.387, "As79": 2.397, "As64": 2.411}, "bond_angles_degrees": [110.7, 117.6, 123.4], "iao_charge": 0.22, "iao_charge_in_the_clean_stack": 0.08}, {"atom": "Ga76", "bonds_angstrom": {"As87": 2.357, "As73": 2.416, "As77": 2.422}, "bond_angles_degrees": [114.4, 118.0, 124.8], "iao_charge": 0.21, "iao_charge_in_the_clean_stack": 0.1}], "distances_across_the_defect_angstrom": {"Ga50–Ga72": 2.87, "Ga50–Ga67": 4.08, "Ga72–Ga67": 4.16, "Ga72–Ga76": 4.28, "Ga50–Ga76": 4.34, "Ga67–Ga76": 4.9}, "largest_move_of_a_host_atom_angstrom": {"within 5 Å": 0.58, "beyond": 0.19}, "localised_orbitals": [{"eV": 1.18, "spin": "both", "filling": 0.0, "share_on_the_near_atoms": 0.61, "largest_shares": {"Ga67": 0.16, "Ga50": 0.11, "Ga72": 0.09, "As65": 0.04}}, {"eV": 1.45, "spin": "both", "filling": 0.0, "share_on_the_near_atoms": 0.59, "largest_shares": {"Ga67": 0.11, "Ga72": 0.1, "Ga50": 0.1, "Ga76": 0.06}}, {"eV": 1.65, "spin": "both", "filling": 0.0, "share_on_the_near_atoms": 0.46, "largest_shares": {"Ga76": 0.19, "Ga67": 0.05, "Ga85": 0.05, "Ga88": 0.04}}], "included_correction_for_periodic_images_eV": 0.07, "near_atoms_angstrom": {"Ga50": [-0.97, 0.29, -1.74], "Ga72": [1.04, 1.74, -0.3], "Ga67": [1.69, -2.37, -0.18], "Ga76": [-1.63, -0.01, 2.54], "As51": [-2.61, -1.75, -1.89], "As83": [2.59, 1.95, 1.77], "As77": [-2.72, 2.04, 1.83], "As39": [0.08, 0.06, -3.98], "As49": [-2.7, 2.07, -2.08], "As64": [-0.07, -4.01, 0.0], "As65": [0.01, 4.01, 0.01], "As55": [2.83, 2.02, -2.04], "As87": [0.18, -0.12, 4.05], "As79": [3.07, -2.01, 1.75], "As57": [2.93, -1.97, -2.18], "As73": [-2.95, -2.0, 2.21], "Ga94": [1.42, -2.18, 3.44]}}, "change of HSE06's formation energy in a cell of twice the area, eV": 0.02, "higher_forms_without_the_electronic_search": {"r²SCAN": [{"eV_higher": 0.17, "net_spin_moment_mu_B": 0}]}}, {"charge": "0", "formation_energy_eV": {"HSE06": 3.58, "HISS": 4.11, "r²SCAN": 3.58}, "in_HSE06": {"net_spin_moment_mu_B": 1, "atoms": [{"atom": "Ga50", "bonds_angstrom": {"As39": 2.501, "As49": 2.547, "As51": 2.656, "Ga72": 2.802}, "bond_angles_degrees": [93.2, 96.4, 100.5, 101.0, 102.8, 153.7], "iao_charge": 0.0, "iao_charge_in_the_clean_stack": 0.08}, {"atom": "Ga72", "bonds_angstrom": {"As65": 2.501, "As55": 2.514, "As83": 2.603, "Ga50": 2.802}, "bond_angles_degrees": [94.9, 96.7, 102.0, 105.9, 107.6, 146.0], "iao_charge": 0.02, "iao_charge_in_the_clean_stack": 0.08}, {"atom": "Ga67", "bonds_angstrom": {"As57": 2.477, "As64": 2.489, "As79": 2.501}, "bond_angles_degrees": [97.6, 104.8, 111.8], "iao_charge": -0.01, "iao_charge_in_the_clean_stack": 0.08}, {"atom": "Ga76", "bonds_angstrom": {"As87": 2.36, "As73": 2.414, "As77": 2.428}, "bond_angles_degrees": [114.2, 118.3, 124.3], "iao_charge": 0.21, "iao_charge_in_the_clean_stack": 0.1}], "distances_across_the_defect_angstrom": {"Ga50–Ga72": 2.8, "Ga50–Ga67": 3.39, "Ga72–Ga67": 3.68, "Ga50–Ga76": 4.27, "Ga72–Ga76": 4.29, "Ga67–Ga76": 4.41}, "new_bonds_angstrom": {"Ga50–Ga72": 2.8}, "largest_move_of_a_host_atom_angstrom": {"within 5 Å": 0.67, "beyond": 0.2}, "hirshfeld_spins": {"Ga67": 0.32, "Ga72": 0.08, "As64": 0.08, "As65": 0.06}, "hyperfine_couplings_MHz": [{"atom": "Ga67", "isotope": "Ga-69", "isotropic": 1918.4, "principal_values": [1855.0, 1858.2, 2041.9]}, {"atom": "Ga72", "isotope": "Ga-69", "isotropic": 607.2, "principal_values": [594.9, 596.4, 630.4]}, {"atom": "As64", "isotope": "As-75", "isotropic": 173.2, "principal_values": [150.1, 151.9, 217.6]}, {"atom": "As65", "isotope": "As-75", "isotropic": 157.4, "principal_values": [139.7, 151.0, 181.5]}], "localised_orbitals": [{"eV": 0.44, "spin": "up", "filling": 1.0, "share_on_the_near_atoms": 0.7, "largest_shares": {"Ga67": 0.25, "Ga72": 0.08, "As64": 0.07, "As65": 0.06}}, {"eV": 1.2, "spin": "down", "filling": 0.0, "share_on_the_near_atoms": 0.66, "largest_shares": {"Ga67": 0.21, "Ga72": 0.09, "Ga50": 0.08, "As64": 0.06}}, {"eV": 1.5, "spin": "up", "filling": 0.0, "share_on_the_near_atoms": 0.57, "largest_shares": {"Ga50": 0.16, "Ga72": 0.12, "As51": 0.05, "Ga67": 0.04}}, {"eV": 1.61, "spin": "down", "filling": 0.0, "share_on_the_near_atoms": 0.57, "largest_shares": {"Ga50": 0.13, "Ga72": 0.11, "Ga67": 0.07, "As83": 0.04}}], "included_correction_for_periodic_images_eV": -0.01, "near_atoms_angstrom": {"Ga50": [-0.89, 0.26, -1.66], "Ga72": [1.03, 1.78, -0.31], "Ga67": [1.29, -1.88, -0.2], "Ga76": [-1.62, -0.03, 2.53], "As51": [-2.6, -1.76, -1.88], "As83": [2.59, 1.94, 1.77], "As77": [-2.72, 2.02, 1.83], "As49": [-2.68, 2.02, -2.06], "As39": [0.09, 0.04, -3.95], "As79": [2.98, -2.02, 1.64], "As64": [-0.04, -3.97, 0.0], "As55": [2.84, 2.01, -2.04], "As65": [0.01, 4.04, 0.02], "As87": [0.17, -0.12, 4.06], "As57": [2.88, -1.99, -2.1], "As73": [-2.95, -2.02, 2.2], "Ga94": [1.44, -2.18, 3.42]}}, "change of HSE06's formation energy in a cell of twice the area, eV": 0.01}, {"charge": "−1", "formation_energy_eV": {"HSE06": 4.29, "HISS": 5.17, "r²SCAN": 4.1}, "in_HSE06": {"net_spin_moment_mu_B": 0, "atoms": [{"atom": "Ga50", "bonds_angstrom": {"As39": 2.487, "As49": 2.491, "As51": 2.697, "Ga72": 2.75}, "bond_angles_degrees": [94.9, 95.9, 103.1, 103.8, 105.3, 148.5], "iao_charge": 0.02, "iao_charge_in_the_clean_stack": 0.08}, {"atom": "Ga72", "bonds_angstrom": {"As65": 2.487, "As55": 2.502, "As83": 2.658, "Ga50": 2.75}, "bond_angles_degrees": [94.2, 95.7, 104.0, 104.8, 108.2, 146.5], "iao_charge": 0.02, "iao_charge_in_the_clean_stack": 0.08}, {"atom": "Ga67", "bonds_angstrom": {"As64": 2.483, "As79": 2.511, "As57": 2.684, "Ga76": 2.839}, "bond_angles_degrees": [87.1, 99.8, 100.6, 104.9, 106.3, 152.3], "iao_charge": 0.01, "iao_charge_in_the_clean_stack": 0.08}, {"atom": "Ga76", "bonds_angstrom": {"As87": 2.482, "As73": 2.506, "As77": 2.7, "Ga67": 2.839}, "bond_angles_degrees": [94.3, 101.3, 105.4, 106.3, 106.4, 139.2], "iao_charge": 0.04, "iao_charge_in_the_clean_stack": 0.1}], "distances_across_the_defect_angstrom": {"Ga50–Ga72": 2.75, "Ga67–Ga76": 2.84, "Ga50–Ga67": 3.52, "Ga72–Ga67": 3.63, "Ga50–Ga76": 3.7, "Ga72–Ga76": 3.71}, "new_bonds_angstrom": {"Ga50–Ga72": 2.75, "Ga67–Ga76": 2.84}, "largest_move_of_a_host_atom_angstrom": {"within 5 Å": 0.67, "beyond": 0.23}, "localised_orbitals": [{"eV": 0.06, "spin": "both", "filling": 1.0, "share_on_the_near_atoms": 0.67, "largest_shares": {"Ga76": 0.08, "Ga67": 0.08, "Ga72": 0.08, "Ga50": 0.06}}, {"eV": 1.57, "spin": "both", "filling": 0.0, "share_on_the_near_atoms": 0.54, "largest_shares": {"Ga76": 0.1, "Ga67": 0.09, "Ga50": 0.07, "Ga72": 0.05}}, {"eV": 1.76, "spin": "both", "filling": 0.0, "share_on_the_near_atoms": 0.56, "largest_shares": {"Ga50": 0.1, "Ga72": 0.09, "Ga67": 0.08, "Ga76": 0.05}}], "included_correction_for_periodic_images_eV": 0.05, "near_atoms_angstrom": {"Ga67": [0.97, -1.74, 0.22], "Ga50": [-0.96, 0.45, -1.75], "Ga76": [-0.93, -0.41, 1.85], "Ga72": [0.99, 1.84, -0.39], "As77": [-2.52, 1.77, 1.76], "As51": [-2.61, -1.69, -1.87], "As83": [2.56, 1.93, 1.75], "As57": [2.65, -1.85, -1.87], "As79": [2.99, -2.02, 1.69], "As64": [-0.07, -3.99, 0.04], "As39": [0.05, 0.11, -4.0], "As49": [-2.76, 2.13, -2.09], "As55": [2.83, 2.08, -2.06], "As65": [0.0, 4.08, 0.01], "As87": [0.1, -0.17, 4.09], "As73": [-2.83, -2.01, 2.16], "Ga94": [1.49, -2.13, 3.49]}}, "change of HSE06's formation energy in a cell of twice the area, eV": 0.0, "higher_forms_without_the_electronic_search": {"r²SCAN": [{"eV_higher": 0.13, "net_spin_moment_mu_B": 0, "new_bonds_angstrom": {"Ga50–Ga67": 2.75, "Ga72–Ga76": 2.83}}, {"eV_higher": 0.16, "net_spin_moment_mu_B": 0, "new_bonds_angstrom": {"Ga50–Ga67": 2.56, "Ga67–Ga72": 2.63}, "broken_bonds_angstrom": {"As64–Ga67": 3.07, "Ga67–As79": 3.05}}, {"eV_higher": 0.26, "net_spin_moment_mu_B": 0, "new_bonds_angstrom": {"Ga50–Ga72": 2.64, "Ga50–Ga76": 2.67}, "broken_bonds_angstrom": {"As39–Ga50": 3.02, "Ga50–As51": 2.86}}, {"eV_higher": 0.36, "net_spin_moment_mu_B": 0, "new_bonds_angstrom": {"Ga50–Ga76": 2.83}}, {"eV_higher": 0.56, "net_spin_moment_mu_B": 0, "new_bonds_angstrom": {"Ga50–Ga72": 2.42, "Ga67–Ga72": 2.55, "Ga72–Ga76": 2.46}, "broken_bonds_angstrom": {"As55–Ga72": 3.96, "As65–Ga72": 4.04, "Ga72–As83": 3.77}}]}}, {"charge": "−2", "formation_energy_eV": {"HSE06": 5.55, "HISS": 6.51, "r²SCAN": 4.93}, "in_HSE06": {"net_spin_moment_mu_B": 1, "atoms": [{"atom": "Ga50", "bonds_angstrom": {"Ga72": 2.462, "Ga76": 2.489, "Ga67": 2.583}, "bond_angles_degrees": [106.4, 108.0, 113.5], "iao_charge": 0.01, "iao_charge_in_the_clean_stack": 0.08}, {"atom": "Ga72", "bonds_angstrom": {"As55": 2.454, "Ga50": 2.462, "As65": 2.462, "As83": 2.514}, "bond_angles_degrees": [102.0, 106.2, 106.7, 110.6, 113.6, 116.4], "iao_charge": -0.02, "iao_charge_in_the_clean_stack": 0.08}, {"atom": "Ga67", "bonds_angstrom": {"As57": 2.443, "As64": 2.451, "As79": 2.48, "Ga50": 2.583}, "bond_angles_degrees": [101.8, 105.9, 109.2, 109.4, 113.2, 117.1], "iao_charge": 0.03, "iao_charge_in_the_clean_stack": 0.08}, {"atom": "Ga76", "bonds_angstrom": {"As73": 2.436, "Ga50": 2.489, "As77": 2.495, "As87": 2.499}, "bond_angles_degrees": [99.8, 108.6, 109.0, 111.9, 112.1, 115.2], "iao_charge": 0.0, "iao_charge_in_the_clean_stack": 0.1}, {"atom": "As39", "bonds_angstrom": {"Ga46": 2.427, "Ga43": 2.428, "Ga28": 2.433}, "bond_angles_degrees": [98.2, 100.1, 103.2], "iao_charge": -0.17, "iao_charge_in_the_clean_stack": -0.08}, {"atom": "As49", "bonds_angstrom": {"Ga66": 2.411, "Ga53": 2.429, "Ga37": 2.454}, "bond_angles_degrees": [101.0, 101.9, 103.3], "iao_charge": -0.15, "iao_charge_in_the_clean_stack": -0.08}, {"atom": "As51", "bonds_angstrom": {"Ga52": 2.433, "Ga61": 2.453, "Ga40": 2.477}, "bond_angles_degrees": [99.2, 102.4, 104.0], "iao_charge": -0.16, "iao_charge_in_the_clean_stack": -0.08}], "distances_across_the_defect_angstrom": {"Ga50–Ga72": 2.46, "Ga50–Ga76": 2.49, "Ga50–Ga67": 2.58, "Ga72–Ga67": 4.04, "Ga67–Ga76": 4.11, "Ga72–Ga76": 4.14}, "new_bonds_angstrom": {"Ga50–Ga67": 2.58, "Ga50–Ga72": 2.46, "Ga50–Ga76": 2.49}, "broken_bonds_angstrom": {"As39–Ga50": 3.64, "As49–Ga50": 3.57, "Ga50–As51": 3.51}, "largest_move_of_a_host_atom_angstrom": {"within 5 Å": 2.27, "beyond": 0.22}, "hirshfeld_spins": {"Ga50": 0.17, "Ga67": 0.15, "As49": 0.06, "As64": 0.06}, "hyperfine_couplings_MHz": [{"atom": "Ga67", "isotope": "Ga-69", "isotropic": 343.7, "principal_values": [293.4, 295.2, 442.5]}, {"atom": "As49", "isotope": "As-75", "isotropic": 168.6, "principal_values": [146.8, 148.6, 210.4]}, {"atom": "Ga50", "isotope": "Ga-69", "isotropic": -104.5, "principal_values": [-166.2, -159.3, 12.1]}, {"atom": "Ga76", "isotope": "Ga-69", "isotropic": 87.0, "principal_values": [72.2, 73.9, 114.9]}], "localised_orbitals": [{"eV": 0.17, "spin": "up", "filling": 1.0, "share_on_the_near_atoms": 0.63, "largest_shares": {"Ga50": 0.11, "As51": 0.1, "Ga72": 0.09, "Ga76": 0.06}}, {"eV": 0.26, "spin": "down", "filling": 1.0, "share_on_the_near_atoms": 0.63, "largest_shares": {"Ga50": 0.12, "Ga72": 0.09, "As51": 0.08, "Ga76": 0.07}}, {"eV": 0.4, "spin": "up", "filling": 1.0, "share_on_the_near_atoms": 0.55, "largest_shares": {"As49": 0.09, "Ga50": 0.09, "Ga67": 0.07, "As39": 0.05}}, {"eV": 0.89, "spin": "down", "filling": 0.0, "share_on_the_near_atoms": 0.67, "largest_shares": {"Ga50": 0.15, "Ga67": 0.14, "As49": 0.05, "As64": 0.05}}, {"eV": 2.03, "spin": "up", "filling": 0.0, "share_on_the_near_atoms": 0.52, "largest_shares": {"Ga50": 0.24, "Ga67": 0.04, "Ga76": 0.04}}, {"eV": 2.09, "spin": "down", "filling": 0.0, "share_on_the_near_atoms": 0.48, "largest_shares": {"Ga50": 0.22, "Ga76": 0.04, "Ga67": 0.04}}], "included_correction_for_periodic_images_eV": 0.16, "near_atoms_angstrom": {"Ga50": [-0.16, 0.03, -0.11], "Ga72": [1.3, 2.0, -0.24], "Ga67": [1.38, -2.04, -0.25], "Ga76": [-1.45, -0.12, 2.01], "As51": [-2.61, -1.73, -1.9], "As49": [-2.58, 1.82, -2.02], "As39": [-0.06, 0.02, -3.75], "As83": [2.69, 2.01, 1.86], "As77": [-2.78, 1.99, 1.85], "As79": [2.98, -2.0, 1.65], "As64": [-0.08, -3.99, -0.03], "As87": [0.05, -0.13, 4.01], "As65": [-0.01, 4.07, 0.01], "As57": [2.89, -1.99, -2.17], "As55": [2.89, 2.06, -2.11], "As73": [-2.98, -2.01, 2.17], "Ga94": [1.41, -2.1, 3.41], "Ga66": [-4.14, 2.04, -0.2], "Ga52": [-1.5, -3.89, -2.04], "Ga61": [-4.19, -2.0, -0.04], "Ga53": [-1.46, 3.97, -1.99], "Ga43": [1.41, 1.93, -4.07], "Ga46": [1.4, -1.88, -4.14], "Ga40": [-4.09, -1.92, -3.88], "Ga28": [-1.21, 0.01, -5.9], "Ga37": [-4.09, 2.0, -3.95]}}, "change of HSE06's formation energy in a cell of twice the area, eV": 0.03, "higher_forms_without_the_electronic_search": {"HSE06": [{"eV_higher": 0.05, "net_spin_moment_mu_B": 1, "new_bonds_angstrom": {"Ga50–Ga67": 2.44, "Ga67–Ga72": 2.46, "Ga67–Ga76": 2.62}, "broken_bonds_angstrom": {"As57–Ga67": 3.76, "As64–Ga67": 3.69, "Ga67–As79": 3.83}}, {"eV_higher": 0.12, "net_spin_moment_mu_B": 1, "new_bonds_angstrom": {"Ga50–Ga72": 2.73}}], "r²SCAN": [{"eV_higher": 0.05, "net_spin_moment_mu_B": 1, "new_bonds_angstrom": {"Ga50–Ga67": 2.42, "Ga67–Ga72": 2.43, "Ga67–Ga76": 2.54}, "broken_bonds_angstrom": {"As57–Ga67": 3.88, "As64–Ga67": 3.78, "Ga67–As79": 3.9}}, {"eV_higher": 0.27, "net_spin_moment_mu_B": 1, "new_bonds_angstrom": {"Ga50–Ga72": 2.76, "Ga67–Ga76": 2.86}}, {"eV_higher": 0.35, "net_spin_moment_mu_B": 1, "new_bonds_angstrom": {"Ga50–Ga67": 2.71}}]}}, {"charge": "−3", "formation_energy_eV": {"HSE06": 6.24, "HISS": 7.3, "r²SCAN": 5.41}, "in_HSE06": {"net_spin_moment_mu_B": 0, "atoms": [{"atom": "Ga50", "bonds_angstrom": {"Ga72": 2.409, "Ga67": 2.413, "Ga76": 2.43}, "bond_angles_degrees": [112.7, 114.1, 115.9], "iao_charge": -0.03, "iao_charge_in_the_clean_stack": 0.08}, {"atom": "Ga72", "bonds_angstrom": {"Ga50": 2.409, "As65": 2.439, "As55": 2.475, "As83": 2.519}, "bond_angles_degrees": [102.3, 103.4, 105.2, 113.1, 115.4, 115.5], "iao_charge": -0.03, "iao_charge_in_the_clean_stack": 0.08}, {"atom": "Ga67", "bonds_angstrom": {"Ga50": 2.413, "As57": 2.449, "As64": 2.461, "As79": 2.519}, "bond_angles_degrees": [100.3, 104.9, 107.1, 109.3, 115.5, 118.1], "iao_charge": -0.03, "iao_charge_in_the_clean_stack": 0.08}, {"atom": "Ga76", "bonds_angstrom": {"Ga50": 2.43, "As73": 2.453, "As77": 2.482, "As87": 2.527}, "bond_angles_degrees": [105.9, 107.0, 107.0, 108.3, 113.4, 115.4], "iao_charge": -0.01, "iao_charge_in_the_clean_stack": 0.1}, {"atom": "As39", "bonds_angstrom": {"Ga28": 2.423, "Ga46": 2.426, "Ga43": 2.427}, "bond_angles_degrees": [98.8, 100.3, 103.1], "iao_charge": -0.17, "iao_charge_in_the_clean_stack": -0.08}, {"atom": "As49", "bonds_angstrom": {"Ga66": 2.411, "Ga53": 2.428, "Ga37": 2.437}, "bond_angles_degrees": [100.5, 100.6, 103.0], "iao_charge": -0.18, "iao_charge_in_the_clean_stack": -0.08}, {"atom": "As51", "bonds_angstrom": {"Ga52": 2.43, "Ga61": 2.455, "Ga40": 2.463}, "bond_angles_degrees": [99.7, 102.3, 103.5], "iao_charge": -0.17, "iao_charge_in_the_clean_stack": -0.08}], "distances_across_the_defect_angstrom": {"Ga50–Ga72": 2.41, "Ga50–Ga67": 2.41, "Ga50–Ga76": 2.43, "Ga72–Ga67": 4.01, "Ga72–Ga76": 4.06, "Ga67–Ga76": 4.1}, "new_bonds_angstrom": {"Ga50–Ga67": 2.41, "Ga50–Ga72": 2.41, "Ga50–Ga76": 2.43}, "broken_bonds_angstrom": {"As39–Ga50": 3.83, "As49–Ga50": 3.82, "Ga50–As51": 3.72}, "largest_move_of_a_host_atom_angstrom": {"within 5 Å": 2.51, "beyond": 0.2}, "localised_orbitals": [{"eV": 0.41, "spin": "both", "filling": 1.0, "share_on_the_near_atoms": 0.66, "largest_shares": {"Ga50": 0.13, "Ga72": 0.11, "As51": 0.08, "Ga76": 0.07}}, {"eV": 0.62, "spin": "both", "filling": 1.0, "share_on_the_near_atoms": 0.57, "largest_shares": {"Ga50": 0.1, "As49": 0.09, "Ga67": 0.08, "As39": 0.04}}], "included_correction_for_periodic_images_eV": 0.41, "near_atoms_angstrom": {"Ga50": [0.01, -0.03, 0.07], "Ga72": [1.27, 2.01, -0.19], "Ga67": [1.35, -2.01, -0.28], "Ga76": [-1.45, -0.06, 2.01], "As51": [-2.63, -1.74, -1.92], "As39": [-0.07, 0.0, -3.76], "As49": [-2.6, 1.79, -2.04], "As83": [2.7, 2.01, 1.88], "As77": [-2.82, 2.0, 1.87], "As79": [2.98, -2.03, 1.64], "As64": [-0.07, -4.0, -0.04], "As87": [0.04, -0.13, 4.05], "As65": [-0.02, 4.07, 0.01], "As55": [2.86, 2.04, -2.08], "As57": [2.9, -2.03, -2.17], "As73": [-2.96, -1.98, 2.16], "Ga94": [1.41, -2.09, 3.4], "Ga66": [-4.15, 2.04, -0.21], "Ga52": [-1.51, -3.9, -2.03], "Ga61": [-4.2, -2.0, -0.05], "Ga53": [-1.49, 3.95, -1.98], "Ga43": [1.39, 1.91, -4.05], "Ga46": [1.4, -1.89, -4.13], "Ga40": [-4.11, -1.94, -3.87], "Ga28": [-1.21, 0.0, -5.9], "Ga37": [-4.12, 2.01, -3.94]}}, "change of HSE06's formation energy in a cell of twice the area, eV": 0.01, "higher_forms_without_the_electronic_search": {"r²SCAN": [{"eV_higher": 0.14, "net_spin_moment_mu_B": 0, "new_bonds_angstrom": {"Ga50–Ga72": 2.41, "Ga67–Ga72": 2.4, "Ga72–Ga76": 2.42}, "broken_bonds_angstrom": {"As55–Ga72": 3.98, "As65–Ga72": 3.96, "Ga72–As83": 3.76}}, {"eV_higher": 0.8, "net_spin_moment_mu_B": 0, "new_bonds_angstrom": {"Ga50–Ga67": 2.69, "Ga50–Ga72": 2.77}}]}}], "to_add_to_HSE06's_formation_energies_eV": {"with As from GaAs that is in equilibrium with the element Ga": -0.93}, "charges_tried_and_not_held": {"r²SCAN": {"−4": "the charge or a change of bonds went elsewhere in the stack"}}, "agreement_of_the_functionals": {"formation_energies_of_one_sign": "7 of 7"}, "run_times": ["r²SCAN relaxation in our DFT code, 31 runs (216 to 217 atoms): 143 to 838 s each on 16 vCPUs (AMD EPYC, AMD EPYC 9755, Intel Xeon, Intel Xeon 6975P-C, Intel Xeon Platinum 8124M).", "search of the defect's forms with the learned potential PET-MAD, 2 runs (216 atoms): 204 to 285 s each on 16 vCPUs (AMD EPYC, Intel Xeon).", "r²SCAN single point with a search for lower states in our DFT code, 8 runs (216 to 217 atoms): 206 to 547 s each on 32 vCPUs (AMD EPYC, Intel Xeon).", "r²SCAN rough single points on the proposed forms in our DFT code, 8 runs (216 atoms): 259 to 648 s each on 16 vCPUs (AMD EPYC, Intel Xeon, Intel Xeon 6975P-C).", "r²SCAN relaxation in our DFT code, 29 runs (216 atoms): 315 to 1,734 s each on 32 vCPUs (AMD EPYC, AMD EPYC 9755, Intel Xeon).", "relaxations with a learned potential, and not DFT, 14 runs (216 atoms): 6 to 21 s each on one shared H100.", "HSE06 relaxation in our DFT code, 12 runs (216 to 217 atoms): 330 to 2,609 s each on 32 vCPUs (AMD EPYC, Intel Xeon).", "HSE06 single point with a search for lower states in our DFT code, 19 runs (216 to 217 atoms): 63 to 87 s each on one H100.", "HISS single point with a search for lower states in our DFT code, 7 runs (216 atoms): 90 to 111 s each on one H100.", "HISS single point with a search for lower states in our DFT code (217 atoms): 97 s on one H200.", "TASK single point with a search for lower states in our DFT code, 7 runs (216 atoms): 20 to 35 s each on one H100.", "TASK single point with a search for lower states in our DFT code (217 atoms): 24 s on one H200.", "HSE06 relaxation in our DFT code (434 atoms): 2,775 s on 60 vCPUs (AMD EPYC).", "HSE06 relaxation in our DFT code, 7 runs (433 atoms): 71 to 291 s each on one H100."]}